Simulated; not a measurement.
{"formula": "Ag3(O2)F2", "space_group": "C2/m", "property": "plasma frequency and Fermi velocity", "method": {"name": "r²SCAN", "program": "The DFT code and BoltzTraP2 26.3.1", "known_error": "In our tests on 28 metals, its plasma frequencies missed the measured ones by 13% in the median and were mostly too high, most of all in the magnets Fe and FeSn, at 1.7 and 2.6 times the measured."}, "notes": ["BoltzTraP2 interpolated the bands from 1566 irreducible k-points. The sums over the Fermi surface are at 300 K, without spin–orbit coupling. The plasma frequency is Drude's, unscreened. All electrons are taken to have one mean free path λ, which isn't calculated. Correlations that make electrons heavier are left out.", "These are the figures of the magnetic order that is given, and can change much with that order.", "The remaining notes are on the crystal's structure and ground state.", "r²SCAN can give a metal moments that are too large, or that the real one lacks, and can choose the wrong order."], "caution": "Some of these results are doubtful; see the notes after them.", "structure": {"cell": {"a": 7.188, "b": 3.668, "c": 7.206, "beta": 92.64}, "sites": [["Ag", "2a", 0, 0, 0], ["Ag", "4i", 0.3286, 0, 0.709], ["O", "4i", 0.0866, 0, 0.466], ["F", "4i", 0.3396, 0, 0.1485]], "relaxed_in": "r²SCAN", "starting_structure": "a calculated one from the Alexandria database"}, "values": {"plasma_frequency_eV": 1.41, "rms_fermi_velocity_1e5_m_per_s": 2.32, "resistivity_times_mean_free_path_1e-16_ohm_m2": 60.9, "lowest_plasma_frequency_eV": 0.86, "highest_plasma_frequency_eV": 1.91, "resistivity_times_mean_free_path_along_best_axis_1e-16_ohm_m2": 33.4, "resistivity_times_mean_free_path_along_worst_axis_1e-16_ohm_m2": 153, "spin_polarisation_of_current_percent": -96}, "ground_state": {"method": "r²SCAN", "program": "dft", "energy_above_hull_meV_per_atom": 104, "magnetic_order": "ferromagnetic", "kind_of_order_is_decided_in_this_method": false}, "notes_on_the_results": {"notes": ["The plasma frequency is 1.91 eV along a, 1.26 along b and 0.86 normal to the ab plane, with a root mean square of 1.41.", "The resistivity times λ is 33.4 × 10⁻¹⁶ Ω m² along a, 78.5 along b and 153 normal to the ab plane, with a harmonic mean of 60.9.", "The mean plasma frequency is 0.21 eV for the majority spin and 1.40 eV for the minority spin, which add in squares. In these sums the two spins have 0.01 and 0.18 states per eV and atom, with root-mean-square velocities of 1.55 and 2.35 × 10⁵ m/s. With one relaxation time, the current's spin polarisation is 96%, in favour of the minority spin.", "In this method it has few carriers, whose number rests on a slight overlap of the bands, so these figures are only rough.", "The remaining notes are on the crystal's structure and ground state.", "The magnetic order is undecided, since the lowest states are too close to rank with confidence.", "The crystal's O₂ or O₃ groups have unpaired electrons, which r²SCAN spreads into a band. The superoxides of K, Rb and Cs are really insulators (Kováčik et al., 2012, arXiv:1206.1423), and this crystal may well be one too."]}, "run_times": {"this_property": ["r²SCAN single point with band energies, 6 runs (7 atoms, 1,080 k-points, spin-polarised): from 16 s (bands at 216 k-points) to 23 s (bands at 783 k-points) on 16 vCPUs (AMD EPYC), summing to 2.0 min.", "BoltzTraP2, band interpolation and Boltzmann transport, 3 runs (7 atoms, 5 bands): from 4 s (216 irreducible k-points) to 10 s (1,566 irreducible k-points) on 4 vCPUs (AMD EPYC), summing to 18 s.", "Together these used 34 vCPU-minutes."]}}